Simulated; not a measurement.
{"formula": "Cs3NiCl7", "space_group": "P4/mbm", "property": "band gap under pressure", "method": {"name": "r²SCAN+U+rVV10 (U = 2.4 eV on Ni), from cells of slightly less and more volume with the shape and atoms relaxed, at 0 K", "program": "dft", "known_error": "In our tests of r²SCAN on nine mostly stiff crystals without moments, the gap's dE/d ln V was on average 1.0 eV from the measured one and its dE/dP 7 meV per GPa, though a soft crystal's error per GPa can be many times that."}, "notes": ["The remaining notes are on the crystal's structure and ground state.", "In a compound of low-spin Fe, Co or Ni without moments, the gap in r²SCAN+U+rVV10 can be too wide as well as too narrow."], "caution": "Some of these results are doubtful; see the notes after them.", "structure": {"cell": {"a": 9.629, "c": 7.104}, "sites": [["Cs", "2a", 0, 0, 0], ["Cs", "4h", 0.1803, 0.6803, 0.5], ["Ni", "2d", 0, 0.5, 0], ["Cl", "2b", 0, 0, 0.5], ["Cl", "4g", 0.1638, 0.6638, 0], ["Cl", "8k", 0.3842, 0.8842, 0.2211]], "relaxed_in": "r²SCAN+U+rVV10 (U = 2.4 eV on Ni)", "starting_structure": "a calculated one from the Alexandria database"}, "values": {"gap_slope_with_pressure_meV_per_GPa": 14.3, "gap_slope_with_log_volume_eV": -0.28, "least_direct_gap_slope_with_log_volume_eV": -0.46, "hydrostatic_bulk_modulus_GPa": 19.7}, "ground_state": {"method": "r²SCAN+U+rVV10", "program": "dft", "energy_above_hull_meV_per_atom": 97, "band_gap_eV": 0.86, "magnetic_order": "none"}, "notes_on_the_results": {"notes": ["With 2% less and more volume (steps of 0.02 in ln V), and the shape and atoms relaxed, the pressure changes by +0.41 and −0.37 GPa, which is a bulk modulus of 19.7 GPa. Each 1% of volume changes a by 0.35% and c by 0.30%.", "The r²SCAN+U+rVV10 gap changes by +5 meV when squeezed and by −7 meV when stretched, so dE/d ln V is −0.28 eV and dE/dP is 14.3 meV per GPa.", "The least direct gap changes by +8 meV when squeezed and by −10 meV when stretched, so its dE/d ln V is −0.46 eV and its dE/dP is 23.5 meV per GPa.", "In this method a strain lowers the structure's energy, so it is mechanically unstable, and these results are for it with its symmetry kept.", "A slope of under 1 eV in the volume is within the method's error, so even its sign is unsure."]}, "run_times": {"this_property": ["r²SCAN+U+rVV10 relaxation in a fixed cell, 5 runs (22 atoms, 72 k-points): from 8 s (1 step) to 47 s (3 steps) on 16 vCPUs, summing to 81 s.", "r²SCAN+U+rVV10 single point with band energies, 3 runs (22 atoms, 72 k-points, bands at 31 k-points): 10 to 13 s each on 16 vCPUs (AMD EPYC), summing to 34 s.", "Together these used 31 vCPU-minutes."]}}